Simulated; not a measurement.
{"formula": "NbNi4Zn", "space_group": "F-43m", "property": "optical response and colour of a metal", "method": {"name": "r²SCAN", "program": "dft", "known_error": "In our tests on 21 metals, its reflectance near 633 nm missed the measured one by 4 percentage points in the median, but by 19 to 28 in copper, TiN and AuAl₂, and in an earlier test by 38 in VN."}, "notes": ["The spectrum is that of independent particles, without local fields or spin–orbit coupling. The free electrons' damping isn't calculated, but taken as 0.1 eV. The transitions between bands are smeared by 0.1 eV, and their lifetimes, which would smooth peaks and dips, are left out.", "A reflectance is a flat surface's at normal incidence, and the colour is that of its mirror reflection in daylight. They and ε are means over polarisations. The film is free-standing and has that mean ε, and the sunlight is AM1.5G. The sphere is far smaller than the wavelength, and a value for a range is a mean over photon energy. The dip is the lowest clear local minimum from 390 to 750 nm, and its place is only rough.", "These are the figures of the magnetic order that is given, and can change much with that order. The plasma energy and colour can be far off if the moments are false.", "The lowest plasmon is taken as the first energy at which ε₁ rises through zero with an ε₂ under 2, or under 5 if that zero is sharp. The strongest peak of energy loss can lie far higher. Over 8 eV ε₁ often grazes zero, so the plasmon can be many eV wide, and another zero could have counted. Its energy hasn't been tested against measurement."], "caution": "The crystal's structure or ground state is in some doubt; see the notes after the results.", "values": {"unscreened_plasma_energy_of_free_electrons_eV": 3.23, "lowest_plasmon_eV": 15.34, "interband_onset_eV": null, "reflectance_percent": {"450 nm": 61, "550 nm": 57, "633 nm": 55, "650 nm": 57}, "permittivity_at_633_nm": {"ε1": -1.9, "ε2": 19}, "dip_in_reflectance": {"wavelength_nm": 600, "reflectance_percent": 52}, "interband_ε2": {"0.5 eV": 154, "0.75 eV": 67, "1 eV": 51, "1.25 eV": 47, "1.5 eV": 33, "2 eV": 19, "3 eV": 16, "5 eV": 8.6}, "plasmonic_quality_−ε1/ε2_at_633_nm": 0.1, "colour_CIELAB": {"L*": 80, "a*": -2, "b*": -4, "C*": 4}, "sunlight_absorbed_by_an_opaque_piece_percent": 35, "daylight_through_a_10_nm_film_percent": 18, "absorption_of_a_small_sphere_in_water_um2_per_um3": {"400 to 700 nm": 13, "700 to 1350 nm": 3.8}, "mean_interband_ε2_from_800_to_2500_nm": 61}, "structure": {"cell": {"a": 6.617}, "sites": [["Nb", "4a", 0, 0, 0], ["Ni", "16e", 0.6247, 0.6247, 0.6247], ["Zn", "4c", 0.25, 0.25, 0.25]], "relaxed_in": "r²SCAN", "starting_structure": "a calculated one from the Alexandria database"}, "ground_state": {"method": "r²SCAN", "program": "dft", "energy_above_hull_meV_per_atom": 74, "magnetic_order": "ferromagnetic", "kind_of_order_is_decided_in_this_method": false}, "notes_on_the_results": {"notes": ["The mean ε₁ first rises through zero at 0.22 eV, but with an ε₂ of 238 that is too damped to count as a plasmon. The lowest zero that is sharp, or has little loss, is the plasmon at 15.34 eV.", "Up to 8 eV, the mean ε₂ of the transitions between bands has local peaks of 27 at 2.4 eV, 14 at 4.4 eV and 5.2 at 6.7 eV. It is already over 1 at 0.3 eV, the lowest energy that is looked at, so no onset is given. A clear window, in which it stays under 1 just above the plasmon, is looked for only where the plasmon lies under 5 eV.", "Between 0.5 and 5 eV, a small sphere of it in water absorbs with its most prominent peak at 4.05 eV, where its cross-section for each volume is 45 μm² per μm³ and ε is −3.2 + 9.6i. By 5 eV that cross-section has risen further, to 59. The sphere's plasmon needs ε₁ near −3.5 and a small ε₂.", "The remaining notes are on the crystal's structure and ground state.", "The magnetic order is undecided, since the lowest states are too close to rank with confidence. DFT often gives a metal weak moments that the real one lacks, so this one's may not be real."]}, "run_times": {"this_property": ["r²SCAN single point with independent-particle optics (6 atoms, 11×11×11 k-mesh, 100 bands, k·p interpolation between the k-points, spin-polarised): 2.9 min on 4 vCPUs (Intel Xeon)."]}}